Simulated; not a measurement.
{"formula": "SrNb2O6", "space_group": "P2_1/c", "property": "point defect", "of": {"defect": "interstitial O"}, "method": {"name": "HSE06 supercell at one k-point, with the atoms held where r²SCAN left them after a search in PBEsol, and corrected for its size", "program": "VASP 6.6.1, with our DFT code for the band gap and the permittivities, and pydefect 0.10.1 for the correction", "known_error": "This sort of defect wasn't checked systematically, but donors' levels deeper than 0.1 eV were 0.3 eV from measured ones on average, and anion vacancies' 0.5 eV."}, "notes": ["Charges from +4 to −2 were calculated, in a supercell of 72 atoms whose images lie 9.5 Å apart. There, at one mean-value k-point, away from Γ, VASP relaxed 24 defect structures with PBEsol, and then, with r²SCAN, the best at each charge that the defect held. A relaxation stops, often at its first step in the second functional, once it is predicted to gain under 4 meV more in the first or 8 meV in the second, and that gain is counted. One that runs out of steps may have up to 50 meV left. The size correction (after Kumagai and Oba) uses a static permittivity of 16 to 51 by axis.", "Each charge's spin was chosen in PBEsol, at a k-point that splits degenerate levels, so a higher one may be the true one. Only its likeliest places were calculated, so a lower one may have been missed. Only the nearest neighbours are listed, so longer bonds may be left out.", "The remaining notes are on the crystal's structure and ground state.", "In a wide-gap oxide of Ti, V, Nb, Ta, Mo or W, the gap in r²SCAN is typically 0 to 15% below the measured edge of absorption, by our tests."], "caution": "Some of these results are doubtful; see the notes after them.", "structure": {"cell": {"a": 7.717, "b": 5.601, "c": 11.046, "beta": 90.32}, "sites": [["Sr", "4e", 0.2499, 0.0352, 0.0391], ["Nb", "4e", 0.0122, 0.5258, 0.144], ["Nb", "4e", 0.4765, 0.0336, 0.3573], ["O", "4e", 0.0336, 0.7187, 0.9743], ["O", "4e", 0.0483, 0.6373, 0.712], ["O", "4e", 0.2486, 0.1408, 0.3711], ["O", "4e", 0.2508, 0.0328, 0.6462], ["O", "4e", 0.4491, 0.6421, 0.7129], ["O", "4e", 0.4668, 0.7195, 0.9743]], "relaxed_in": "r²SCAN", "starting_structure": "a measured one from the Crystallography Open Database"}, "values": {"host_band_gap_eV": 4.53, "stable_charges": [4, 3, 2, 0, -2], "further_charges_may_be_stable": true, "transition_levels": [{"charges": "+4/+3", "above_valence_band_eV": 0.32, "below_conduction_band_eV": 4.21}, {"charges": "+3/+2", "above_valence_band_eV": 0.79, "below_conduction_band_eV": 3.75}, {"charges": "+2/0", "above_valence_band_eV": 1.29, "below_conduction_band_eV": 3.25}, {"charges": "0/-2", "above_valence_band_eV": 2.69, "below_conduction_band_eV": 1.84}]}, "ground_state": {"method": "r²SCAN", "program": "our DFT code", "energy_above_hull_meV_per_atom": 0, "magnetic_order": "none"}, "notes_on_the_results": {"notes": ["VASP then ran HSE06 on eight of the defect's structures and on the perfect cell, with the atoms held. Those are the states that were stable in r²SCAN or might become so, and the hybrid hasn't tested any other charge. The valence-band top is the perfect cell's highest level, moved by r²SCAN's step from its k-point to the true top, and the gap of 4.5 eV is HSE06's by our DFT code.", "As the Fermi level rises through the gap, the defect's charge goes from +4 to +3, then +2, then 0, then −2. (+4/+3) lies 0.32 eV above the valence-band top and 4.21 eV below the conduction-band bottom. (+3/+2) lies 0.79 eV above the valence-band top and 3.75 eV below the conduction-band bottom. (+2/0) lies 1.29 eV above the valence-band top and 3.25 eV below the conduction-band bottom. It takes more than one electron at once, but there the charge +1 lies 0.08 eV higher, so near that a negative U isn't shown. (0/−2) lies 2.69 eV above the valence-band top and 1.84 eV below the conduction-band bottom. It takes more than one electron at once (negative U), and there the charge −1 lies 0.43 eV higher.", "Counting from the valence-band top, the study from r²SCAN's energies, in the same gap, has (+3/+2) at 0.89 eV; (+2/0) at 1.27 eV; (0/−2) at 2.59 eV.", "At a charge of −2, it has 2 Nb at 1.95 to 2.02 Å, 3 O at 2.29 to 2.33 Å and 1 Sr at 2.40 Å, and one O atom has moved 0.9 Å away from it. At a charge of 0, it has 1 O at 1.48 Å. At a charge of +2, it has 2 O at 1.48 Å. At a charge of +3, with one unpaired electron and 86% of the atoms' spin on three O, it has 2 O at 1.39 Å. At a charge of +4, it has 2 O at 1.45 to 1.50 Å, and one O atom has moved 1.4 Å off its site.", "At a charge of +1, HSE06 leaves a force of 2.5 eV/Å, net of any in the perfect cell, on an atom of a localised state that misses being stable by 0.08 eV, so that state might gain up to some tenths of an eV by relaxing.", "In the study in r²SCAN, the last hole at a charge of +4 and +3 is bound hardly more deeply, if at all, than one that traps itself in the perfect crystal, which gains 0.84 eV with its self-interaction avoided. So it may belong or pass to the host, and those charges may not be stable. In such a compound of Nb, HSE06's gap may be too wide as well as too narrow, and the levels' depths err with it."]}, "run_times": {"this_property": ["Our DFT code, r²SCAN single point, 2 runs (36 atoms): 22 s (24 k-points) and 54 s (90 k-points) on 4 vCPUs (Intel Xeon 6975P-C).", "Our DFT code, HSE06 single point (36 atoms, 18 k-points): 1.7 min on 16 vCPUs (AMD EPYC 9R45).", "Our DFT code, r²SCAN single point with band energies (36 atoms, 48 k-points, bands at 4 k-points): 35 s on 4 vCPUs (Intel Xeon 6975P-C).", "Our DFT code, r²SCAN DFPT Γ-point phonons, permittivity and Born charges with their ground state (36 atoms, 24 k-points, further k-points of its own for the field's response): 7 s on one H100 GPU.", "pydefect, finite-size charge corrections, 39 runs: 2 to 5 s each on 4 vCPUs, summing to 96 s.", "Its runs, timed or not, include those on the perfect crystal, and the semilocal search for the defect's structures."]}}